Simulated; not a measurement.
{"material": "amorphous Y₀.₉Ba₀.₁O₀.₈₈N₀.₃₈ on 4H-SiC", "family": "amorphous insulators on GaN and silicon carbide", "design": {"channel": "4H-SiC", "host": "Y", "guest": "Ba", "share": 0.1, "nitrogen": 0.3}, "what": "one cell of amorphous Y₀.₉Ba₀.₁O₀.₈₈N₀.₃₈", "formula": "Ba4Y38N16O37", "method": "Quenched from the melt with the learned potential PET-MAD, which also gave the vibrations, and relaxed with its cell in r²SCAN (our DFT code). The gap with vibrations is from one snapshot, so its difference from the gap at rest is noisy. A gap is at Γ. It passes over one filled level for every 20 anions, and up to as many empty ones that are spread over fewer than ten atoms. The optical permittivity is from r²SCAN in VASP.", "check_against_measurements": {"summary": "Barriers for holes were compared with 18 photoemission values from three groups, mostly of simple oxides on GaN. A change of insulator within one group's values was 0.63 eV off, against 1.03 eV for predicting no change, but among the metal oxides alone it was hardly better than predicting no change. Barriers for electrons failed the same check (1.6 eV off, no better than no change), and oxynitrides, the interface's own dipole and the other properties are unchecked.", "properties": {"barrier for holes": {"bar": "missed, with an error in a change of 0.63 eV, where 0.5 was allowed and predicting no change gives 1.03", "least_change_taken_as_resolved": "0.65 eV"}}, "failed": {"barrier for electrons": "an error in a change of 1.63 eV, against a bar of 0.50 and 1.60 for predicting no change"}}, "known_limit": "Against 12 measured cases on GaN and SiC, ten of this method's conduction edges were within about 0.8 eV, as often high as low. MgO's was about 3 eV too low, and that of an oxide of Al and Ti 1.5 eV too high. So a change in the barrier for electrons between insulators was no better than predicting none.", "caveats": ["By our own rule, a cell is partly crystallised if its cations' strongest Bragg peak is over half a perfect crystal's. Glassy ones have 0.15 to 0.4 of it, and some lie between.", "The hybrid's gaps of these glasses can miss those of real films by about 2 eV either way. Silica's is 9.9 eV against a measured 8.9 (Afanas'ev and Stesmans, 2000), and MgO's barriers on GaN are 2.3 eV for holes and 0.1 for electrons, against a measured 1.2 and 2.8 (Supardan and colleagues, 2019)."], "quench_ps": 13.8, "partly_crystallised": false, "density_g_cm3": 4.816, "optical_permittivity_zz": 4.526, "gap_ev": {"r2scan": 2.226, "hse06": 2.892, "dielectric_dependent_pbe0": 3.405, "dielectric_dependent_pbe0_with_vibrations": 3.314}, "cations": {"Ba": {"anions_around": 5.0, "median_bond_angstrom": 2.793}, "Y": {"anions_around": 5.368, "median_bond_angstrom": 2.296}}, "largest_force_left_ev_angstrom": 0.024, "structure_from_learned_potential": {"lattice_angstrom": [[11.801, 0.0, 0.0], [0.0, 11.801, 0.0], [0.0, 0.0, 11.801]], "sites_fractional": [["N", 0.0734, 0.0135, 0.7062], ["Y", 0.1579, 0.1759, 0.6249], ["Y", 0.1806, 0.3973, 0.425], ["O", 0.1002, 0.401, 0.254], ["Y", 0.9896, 0.1334, 0.3547], ["Y", 0.404, 0.696, 0.478], ["N", 0.0472, 0.7445, 0.639], ["N", 0.5513, 0.8289, 0.4628], ["O", 0.0652, 0.9615, 0.4021], ["O", 0.9908, 0.2748, 0.7233], ["Y", 0.8058, 0.3231, 0.9307], ["O", 0.1945, 0.8914, 0.1849], ["Y", 0.9107, 0.108, 0.7962], ["O", 0.2867, 0.0823, 0.5111], ["Y", 0.701, 0.853, 0.6302], ["Y", 0.9556, 0.5266, 0.3275], ["Y", 0.6093, 0.2334, 0.6942], ["N", 0.5871, 0.2936, 0.3507], ["Y", 0.0692, 0.0154, 0.0741], ["N", 0.6796, 0.2637, 0.0797], ["Y", 0.6794, 0.6896, 0.3902], ["Ba", 0.9402, 0.6564, 0.0592], ["O", 0.4078, 0.2499, 0.0753], ["O", 0.9265, 0.9831, 0.1848], ["O", 0.4821, 0.1558, 0.8103], ["Y", 0.3358, 0.2008, 0.9064], ["O", 0.8719, 0.4823, 0.1699], ["O", 0.6566, 0.0622, 0.2487], ["Y", 0.8074, 0.1201, 0.1353], ["N", 0.9985, 0.6979, 0.2721], ["Y", 0.9218, 0.3448, 0.5684], ["N", 0.3343, 0.6657, 0.1723], ["N", 0.5599, 0.4875, 0.1447], ["O", 0.5352, 0.8854, 0.7163], ["N", 0.0551, 0.2556, 0.4811], ["O", 0.3592, 0.6266, 0.6469], ["O", 0.7473, 0.2771, 0.547], ["O", 0.1874, 0.5039, 0.7667], ["Y", 0.4308, 0.9592, 0.5667], ["Y", 0.0958, 0.3644, 0.847], ["Y", 0.3323, 0.8382, 0.0782], ["Ba", 0.2841, 0.5562, 0.9739], ["N", 0.5568, 0.4182, 0.6621], ["O", 0.2416, 0.0401, 0.9694], ["O", 0.5142, 0.6409, 0.867], ["Y", 0.4221, 0.5112, 0.2645], ["O", 0.3942, 0.3949, 0.885], ["Y", 0.4111, 0.7574, 0.7707], ["Y", 0.6962, 0.1444, 0.4271], ["O", 0.2344, 0.2612, 0.7689], ["O", 0.1352, 0.1317, 0.2216], ["O", 0.3007, 0.3293, 0.5529], ["O", 0.1727, 0.3286, 0.0188], ["O", 0.7037, 0.7903, 0.2422], ["O", 0.2495, 0.5809, 0.4247], ["Y", 0.7143, 0.3917, 0.2201], ["Y", 0.1387, 0.8956, 0.5641], ["O", 0.5273, 0.5715, 0.405], ["N", 0.2844, 0.8375, 0.4302], ["O", 0.8123, 0.7866, 0.4795], ["Ba", 0.607, 0.6813, 0.059], ["O", 0.0316, 0.5029, 0.5226], ["O", 0.4082, 0.0881, 0.2985], ["O", 0.3322, 0.3459, 0.3144], ["Y", 0.2427, 0.9989, 0.3325], ["Y", 0.1922, 0.7229, 0.296], ["Y", 0.2483, 0.2666, 0.1722], ["N", 0.7454, 0.203, 0.8111], ["Y", 0.3647, 0.4219, 0.7053], ["O", 0.8413, 0.039, 0.4121], ["N", 0.7792, 0.6905, 0.7108], ["Y", 0.411, 0.2207, 0.4456], ["Y", 0.5329, 0.1913, 0.1971], ["N", 0.791, 0.5261, 0.4356], ["Y", 0.9947, 0.3375, 0.1124], ["N", 0.9403, 0.1717, 0.9988], ["Y", 0.634, 0.4258, 0.4873], ["O", 0.5445, 0.1163, 0.5421], ["O", 0.2974, 0.886, 0.6827], ["O", 0.6933, 0.472, 0.9157], ["O", 0.8718, 0.2472, 0.2498], ["Y", 0.6452, 0.559, 0.7671], ["Y", 0.9067, 0.8706, 0.3329], ["Y", 0.8918, 0.6477, 0.5682], ["Y", 0.5453, 0.3816, 0.9923], ["O", 0.0336, 0.8741, 0.9355], ["Ba", 0.622, 0.0133, 0.8859], ["Y", 0.1669, 0.6063, 0.6153], ["O", 0.5054, 0.8873, 0.0996], ["O", 0.9664, 0.4418, 0.9573], ["Y", 0.9352, 0.8305, 0.7767], ["Y", 0.5625, 0.9101, 0.2738], ["O", 0.2917, 0.7779, 0.9093], ["Y", 0.1885, 0.9277, 0.8349], ["N", 0.8004, 0.952, 0.755]]}, "structure_after_r2scan": {"lattice_angstrom": [[11.753, -0.103, 0.434], [-0.103, 11.601, 0.186], [0.434, 0.186, 12.015]], "sites_fractional": [["N", 0.0848, 0.0155, 0.7147], ["Y", 0.1624, 0.1828, 0.6308], ["Y", 0.1725, 0.3991, 0.4309], ["O", 0.0897, 0.3903, 0.2627], ["Y", 0.9932, 0.1616, 0.3577], ["Y", 0.4009, 0.6948, 0.4705], ["N", 0.0459, 0.7442, 0.6455], ["N", 0.5454, 0.8328, 0.4548], ["O", 0.0679, 0.9857, 0.4181], ["O", 0.0177, 0.2676, 0.7322], ["Y", 0.8118, 0.3151, 0.9156], ["O", 0.1927, 0.8911, 0.19], ["Y", 0.9252, 0.0932, 0.8024], ["O", 0.2865, 0.0815, 0.5119], ["Y", 0.7117, 0.8582, 0.6436], ["Y", 0.9429, 0.5189, 0.3334], ["Y", 0.6225, 0.2337, 0.6872], ["N", 0.5842, 0.2965, 0.3397], ["Y", 0.0713, 0.0178, 0.0728], ["N", 0.6828, 0.2493, 0.0698], ["Y", 0.6833, 0.7035, 0.3898], ["Ba", 0.9069, 0.7332, 0.1136], ["O", 0.3985, 0.2345, 0.0789], ["O", 0.9227, 0.953, 0.1776], ["O", 0.5113, 0.1801, 0.8422], ["Y", 0.3392, 0.196, 0.9111], ["O", 0.8686, 0.4955, 0.1754], ["O", 0.6532, 0.0572, 0.2477], ["Y", 0.811, 0.1117, 0.1412], ["N", 0.9953, 0.7017, 0.3067], ["Y", 0.9094, 0.3271, 0.602], ["N", 0.3442, 0.669, 0.1681], ["N", 0.548, 0.4711, 0.1288], ["O", 0.537, 0.8963, 0.7124], ["N", 0.0491, 0.256, 0.4955], ["O", 0.3601, 0.6238, 0.6396], ["O", 0.7471, 0.279, 0.5253], ["O", 0.1911, 0.5044, 0.7698], ["Y", 0.4356, 0.9608, 0.5584], ["Y", 0.1054, 0.3569, 0.8526], ["Y", 0.33, 0.8494, 0.0699], ["Ba", 0.284, 0.5579, 0.9762], ["N", 0.5595, 0.4142, 0.6543], ["O", 0.2464, 0.0236, 0.9661], ["O", 0.5125, 0.6352, 0.8543], ["Y", 0.4228, 0.5105, 0.2645], ["O", 0.3896, 0.3941, 0.8866], ["Y", 0.4147, 0.7543, 0.76], ["Y", 0.6898, 0.1482, 0.4147], ["O", 0.2527, 0.2545, 0.7708], ["O", 0.1327, 0.1309, 0.2177], ["O", 0.2968, 0.3372, 0.5527], ["O", 0.1683, 0.3367, 0.0248], ["O", 0.6883, 0.7763, 0.2232], ["O", 0.2534, 0.5775, 0.4197], ["Y", 0.7045, 0.3918, 0.1975], ["Y", 0.1431, 0.9022, 0.5707], ["O", 0.5311, 0.5751, 0.3922], ["N", 0.2755, 0.8341, 0.4251], ["O", 0.8094, 0.8035, 0.4844], ["Ba", 0.5873, 0.6769, 0.0492], ["O", 0.026, 0.5014, 0.535], ["O", 0.4205, 0.0709, 0.3111], ["O", 0.3265, 0.3401, 0.3153], ["Y", 0.2423, 0.9997, 0.3318], ["Y", 0.1945, 0.7198, 0.299], ["Y", 0.2389, 0.2787, 0.1752], ["N", 0.7873, 0.2265, 0.7609], ["Y", 0.3666, 0.4209, 0.7057], ["O", 0.8436, 0.0538, 0.397], ["N", 0.7813, 0.6902, 0.7092], ["Y", 0.408, 0.2256, 0.4468], ["Y", 0.5273, 0.1868, 0.1949], ["N", 0.7853, 0.5436, 0.446], ["Y", 0.9866, 0.3498, 0.1106], ["N", 0.9449, 0.1577, 0.9962], ["Y", 0.635, 0.4284, 0.4771], ["O", 0.5412, 0.1252, 0.5448], ["O", 0.2985, 0.8772, 0.6766], ["O", 0.6902, 0.4534, 0.8977], ["O", 0.8664, 0.2511, 0.2407], ["Y", 0.6465, 0.551, 0.7581], ["Y", 0.9268, 0.8897, 0.3551], ["Y", 0.896, 0.6546, 0.5588], ["Y", 0.541, 0.3634, 0.9792], ["O", 0.0297, 0.8636, 0.9418], ["Ba", 0.6178, 0.0061, 0.8992], ["Y", 0.1637, 0.6023, 0.6188], ["O", 0.5028, 0.9043, 0.0881], ["O", 0.9588, 0.4256, 0.9484], ["Y", 0.9271, 0.8016, 0.791], ["Y", 0.5487, 0.9063, 0.2655], ["O", 0.3011, 0.7782, 0.9074], ["Y", 0.1863, 0.9163, 0.8343], ["N", 0.8053, 0.9389, 0.7763]]}, "run_times": ["r²SCAN and HSE06 on the channel's crystal in our DFT code (8 atoms): 8 s on 16 vCPUs (Intel Xeon).", "melt, quench and vibrations of the glass with PET-MAD, 6 runs (95 atoms): 1,843 to 1,919 s each on 4 vCPUs (AMD EPYC).", "r²SCAN relaxation of the glass in our DFT code, 6 runs (95 atoms): 314 to 1,326 s each on 16 vCPUs (Intel Xeon).", "levels of the glass in our DFT code, once with HSE06 and twice with dielectric-dependent PBE0, 6 runs (95 atoms): 331 to 660 s each on 16 vCPUs (Intel Xeon).", "melt and quench of the insulator on the channel with PET-MAD, 10 runs (269 atoms): 555 to 1,448 s each on 16 vCPUs (AMD EPYC, Intel Xeon).", "r²SCAN relaxation of the stack in our DFT code, 10 runs (365 atoms): 261 to 957 s each on 16 vCPUs (Intel Xeon)."]}